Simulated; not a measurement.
{"formula": "C20H10F2N2O2", "space_group": "P-1", "property": "point defect", "of": {"defect": "O vacancy"}, "method": {"name": "DD-RSH-CAM supercell at one k-point, with the atoms held where r²SCAN+rVV10 left them after a search in PBEsol, and corrected for its size", "program": "VASP 6.6.1, with our DFT code for the band gap and the permittivities, and pydefect 0.10.1 for the correction", "known_error": "Seven anion vacancies' levels were 0.2 eV from measured ones on average."}, "notes": ["Charges from +2 to −2 were calculated, in a supercell of 108 atoms whose images lie 9.4 Å apart. There, at one mean-value k-point, away from Γ, VASP relaxed 13 defect structures with PBEsol, and then, with r²SCAN+rVV10, the best at each charge that the defect held. A relaxation stops, often at its first step in the second functional, once it is predicted to gain under 4 meV more in the first or 8 meV in the second, and that gain is counted. One that runs out of steps may have up to 50 meV left. The size correction (after Kumagai and Oba) uses a static permittivity of 2.7 to 4.6 by axis.", "In our tests on nine oxides of Zn, Cd or main-group metals, DD-RSH-CAM's gap was always wider than the measured one, by 0.7 eV on average. So this gap may be too wide, and levels may lie nearer one edge or both than is given.", "The remaining notes are on the crystal's structure and ground state.", "In a crystal of molecules, the gap in r²SCAN+rVV10 was typically 35 to 45% narrower than by G₀W₀ in our tests."], "caution": "Some of these results are doubtful; see the notes after them.", "structure": {"cell": {"a": 6.849, "b": 7.443, "c": 8.296, "alpha": 108.5, "beta": 93.32, "gamma": 111.17}, "sites": [["C", "2i", 0.0596, 0.1546, 0.4293], ["C", "2i", 0.1539, 0.9564, 0.5742], ["C", "2i", 0.2147, 0.1098, 0.5039], ["C", "2i", 0.2203, 0.8485, 0.0526], ["C", "2i", 0.2322, 0.9234, 0.9203], ["C", "2i", 0.2595, 0.5975, 0.1671], ["C", "2i", 0.262, 0.6718, 0.029], ["C", "2i", 0.2844, 0.8288, 0.7645], ["C", "2i", 0.3116, 0.5728, 0.873], ["C", "2i", 0.3233, 0.6523, 0.7423], ["H", "2i", 0.106, 0.2756, 0.3756], ["H", "2i", 0.1834, 0.9278, 0.1728], ["H", "2i", 0.3405, 0.4346, 0.8548], ["H", "2i", 0.3829, 0.1936, 0.5095], ["H", "2i", 0.3623, 0.5795, 0.6207], ["O", "2i", 0.316, 0.9148, 0.6409], ["N", "2i", 0.263, 0.5391, 0.2805], ["F", "2i", 0.2003, 0.0967, 0.9431]], "relaxed_in": "r²SCAN+rVV10", "starting_structure": "a measured one from the Crystallography Open Database"}, "values": {"host_band_gap_eV": 5.42, "stable_charges": [0], "transition_levels": []}, "ground_state": {"method": "r²SCAN+rVV10", "program": "our DFT code", "energy_above_hull_meV_per_atom": 369, "magnetic_order": "none"}, "notes_on_the_results": {"notes": ["VASP then ran DD-RSH-CAM on one of the defect's structures and on the perfect cell, with the atoms held. Those are the states that were stable in r²SCAN or might become so, and the hybrid hasn't tested any other charge. The valence-band top is the perfect cell's highest level, moved by r²SCAN's step from its k-point to the true top, and the gap of 5.4 eV is DD-RSH-CAM's by our DFT code. DD-RSH-CAM's share of exact exchange falls from 100% at short range to 33% at long range, which is the inverse of the crystal's electronic permittivity, and is half way between at 0.4 Å.", "The defect is neutral at every Fermi level, with no level found in the gap. No positive state was found to be stable in the gap. No negative state was found to be stable in the gap.", "Counting from the valence-band top, the study from r²SCAN+rVV10's energies, in HSE06's gap of 3.8 eV, has no level in the gap.", "At a charge of 0, its 2 nearest C (at first 1.37 Å away) move by under 0.05 Å on average, and two C have formed a bond of 1.49 Å.", "At a charge of 0, DD-RSH-CAM leaves a force of 1.0 eV/Å, net of any in the perfect cell, on an atom, so that state might gain up to some tenths of an eV by relaxing.", "The remaining notes are on the crystal's structure and ground state.", "Its volume ends 7% smaller than in the measured structure from which it began. The calculation leaves out thermal and zero-point expansion."]}, "run_times": {"this_property": ["Our DFT code, r²SCAN DFPT permittivity and Born charges with their ground state (36 atoms, 36 k-points, further k-points of its own for the field's response): 21 s on 16 vCPUs (Intel Xeon).", "Our DFT code, RPA@r²SCAN dielectric matrix at one q-point with its ground state (36 atoms, 2 k-points, 1,530 empty bands, 150 eV screening cutoff): 57 s on 16 vCPUs (Intel Xeon).", "Our DFT code, DD-RSH-CAM single point (36 atoms, 36 k-points): 97 s on 32 vCPUs (Intel Xeon).", "Our DFT code, DD-RSH-CAM's screened stand-in single point with band energies (36 atoms, 36 k-points, bands at 6 k-points): 97 s on 32 vCPUs (AMD EPYC).", "Our DFT code, r²SCAN single point, 2 runs (36 atoms): 6 s (36 k-points) and 13 s (120 k-points) on 16 vCPUs (AMD EPYC).", "Our DFT code, r²SCAN single point with band energies, 4 runs (36 atoms): from 9 s (60 k-points, bands at 4 k-points) to 16 s (36 k-points, bands at 106 k-points) on 16 vCPUs, summing to 53 s.", "Our DFT code, HSE06 single point with band energies (36 atoms, 36 k-points, bands at 7 k-points): 2.0 min on 32 vCPUs (Intel Xeon).", "Our DFT code, r²SCAN DFPT Γ-point phonons, permittivity and Born charges with their ground state (36 atoms, 36 k-points, further k-points of its own for the field's response): 62 s on 16 vCPUs (Intel Xeon).", "pydefect, finite-size charge corrections, 10 runs: 2 to 3 s each on 4 vCPUs (AMD EPYC), summing to 22 s.", "Its runs, timed or not, include those on the perfect crystal, and the semilocal search for the defect's structures."]}}